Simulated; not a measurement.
{"formula": "CaNb3O6", "space_group": "Immm", "property": "a calculation that gave no result", "of": {"calculation": "the phonons' Boltzmann equation", "settings": {"functional": "r2SCAN", "temperature": 300, "grain": 100}}, "method": {"name": "the phonons' Boltzmann equation, for the crystal as relaxed in r²SCAN", "program": "dft"}, "notes": ["The remaining notes are on the crystal's structure and ground state.", "r²SCAN can choose the wrong magnetic order, or give one to a crystal that really has none."], "caution": "The crystal's structure or ground state is in some doubt; see the notes after the results.", "structure": {"cell": {"a": 6.707, "b": 7.074, "c": 10.277}, "sites": [["Ca", "4e", 0.2474, 0, 0], ["Nb", "4f", 0.3071, 0.5, 0], ["Nb", "8l", 0, 0.2242, 0.2766], ["O", "4i", 0, 0, 0.158], ["O", "4j", 0.5, 0, 0.1594], ["O", "16o", 0.2288, 0.3025, 0.1342]], "relaxed_in": "r²SCAN", "starting_structure": "a calculated one from the Open Quantum Materials Database"}, "ground_state": {"method": "r²SCAN", "program": "dft", "energy_above_hull_meV_per_atom": 12, "magnetic_order": "antiferromagnetic"}, "notes_on_the_results": {"notes": ["The conductivity isn't settled, since in 2 of the first 2 pairs of displaced supercells the electrons settled with other magnetic moments than the crystal's at rest.", "The remaining notes are on the crystal's structure and ground state.", "In r²SCAN, a gap as narrow as this crystal's is often half the real one, or less."]}, "run_times": {"this_calculation": ["Drawing of randomly displaced supercells: 3 s on 4 vCPUs (AMD EPYC).", "r²SCAN single point, 4 runs (spin-polarised): from 3.8 min (120 atoms, 18 k-points) to 9.6 min (200 atoms, 12 k-points) on 16 vCPUs (AMD EPYC), summing to 26 min.", "Together these used 6.8 vCPU-hours."]}}